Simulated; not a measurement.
{"material": "amorphous Ti₄₂Ta₄₀Si₁₁Ba₇ oxide", "nominal_atomic_percent": {"Ba": 2.24, "O": 68.05, "Si": 3.51, "Ta": 12.78, "Ti": 13.42}, "how_its_cells_were_made": "The learned potential PET-MAD-S 1.6 cooled 6 melts of about 100 atoms (starting temperature 3900 to 4500 K) at 85 to 98 K/ps, with its pressure corrected to DFT's, to 45% of their starting temperature, and then to 300 K in a few ps. VASP, in r²SCAN+rVV10 without spin, then relaxed each glass's atoms and volume at 0 K. Springs kept the hot anions from pairing. So fast a quench leaves more disorder than a real glass has, and the composition may really crystallise or unmix.", "cell": "Number 1 of 6. One cell's values scatter about the glass's.", "atoms_in_the_cell": {"Ba": 2, "O": 66, "Si": 4, "Ta": 12, "Ti": 13}, "structure": {"method": "A learned potential's quench, last relaxed in r²SCAN+rVV10 by our DFT code.", "cubic_cell_side_angstrom": 10.873, "positions_angstrom": {"Ba": [[9.59, 4.14, 3.32], [3.71, 2.08, 7.53]], "O": [[3.72, 9.74, 9.38], [1.44, 7.98, 2.12], [5.23, 3.19, 1.32], [3.56, 1.23, 10.55], [2.69, 9.14, 6.93], [7.42, 7.15, 7.85], [10.01, 9.16, 1.54], [4.34, 5.93, 8.09], [7.57, 0.85, 6.98], [0.63, 5.43, 1.65], [0.54, 0.27, 5.89], [6.07, 5.64, 5.62], [0.7, 8.45, 5.2], [5.27, 0.15, 5.87], [3.05, 9.63, 4.03], [3.88, 9.36, 1.5], [10.56, 7.42, 7.89], [0.3, 7.27, 10.5], [6.09, 3.02, 6.64], [9.9, 7.09, 3.32], [8.94, 6.66, 5.96], [8.7, 6.08, 9.8], [1.57, 10.57, 0.73], [8.01, 1.32, 3.37], [2.84, 0.86, 5.27], [1.5, 1.27, 8.89], [3.76, 3.98, 5.47], [5.72, 8.0, 9.81], [5.19, 2.16, 4.12], [5.66, 9.77, 3.55], [6.44, 5.44, 0.05], [9.67, 0.99, 1.27], [8.34, 8.72, 10.17], [0.48, 5.45, 4.94], [8.74, 6.9, 1.28], [7.79, 10.08, 1.84], [3.0, 5.75, 0.28], [2.2, 7.04, 8.67], [7.31, 9.27, 6.06], [8.83, 0.51, 9.86], [9.07, 9.54, 3.96], [0.76, 10.67, 3.23], [5.93, 10.39, 10.8], [7.7, 2.85, 1.09], [5.11, 7.96, 6.44], [0.93, 9.37, 9.15], [2.92, 1.06, 2.77], [2.91, 5.39, 2.95], [6.57, 7.98, 1.48], [7.54, 2.85, 9.42], [2.2, 3.99, 8.84], [2.76, 6.44, 5.69], [2.42, 3.42, 1.25], [5.94, 10.17, 8.2], [1.58, 3.22, 3.87], [8.94, 2.91, 5.75], [5.29, 0.83, 2.12], [9.78, 2.09, 7.96], [10.56, 4.75, 8.17], [10.5, 3.02, 10.31], [8.01, 4.61, 7.5], [0.97, 2.87, 6.6], [7.31, 7.43, 4.07], [10.41, 1.67, 4.1], [6.88, 3.92, 3.66], [4.74, 3.76, 9.65]], "Si": [[5.34, 9.56, 9.55], [2.2, 5.04, 1.48], [6.56, 10.51, 6.75], [0.78, 7.76, 9.03]], "Ta": [[9.12, 6.07, 7.99], [6.62, 2.32, 2.69], [6.91, 7.38, 6.05], [2.3, 4.83, 4.62], [3.7, 2.02, 1.27], [2.1, 10.69, 9.84], [7.29, 7.17, 10.62], [8.24, 8.21, 2.71], [7.91, 2.74, 7.35], [3.48, 7.34, 7.11], [4.5, 0.26, 4.12], [9.65, 0.17, 3.01]], "Ti": [[5.64, 3.98, 5.19], [3.43, 5.13, 9.45], [10.79, 7.22, 1.37], [8.88, 10.1, 0.28], [0.47, 3.22, 8.64], [8.99, 2.11, 10.64], [1.82, 9.82, 5.54], [2.18, 9.58, 2.25], [6.28, 3.72, 10.59], [10.48, 7.06, 5.04], [5.63, 9.68, 1.65], [1.48, 1.38, 4.1], [10.46, 1.84, 6.25]]}}, "density": {"method": "The volume that VASP's r²SCAN+rVV10 gave after the learned potential's quench.", "known_error": "It was 4% from the measured density (root mean square) in 45 oxide glasses and dense films.", "g_per_cm3": 5.47}, "thermal_conductivity": {"method": "Calculated by the harmonic theory of Allen and Feldman, in r²SCAN+rVV10 without spin, by our plane-wave PAW DFT code. That relaxed the cell's atoms again at its volume, to 0.003 eV/Å, and found its force constants by perturbation theory, at 500 eV and Γ. They were interpolated to 4×4×4 wavevectors, with the long-ranged forces of the Born charges. A mode's diffusivity sums its couplings to the others by the heat flux, and we gave that sum's delta function a Gaussian's standard deviation of 1.2 meV, which is four spacings of the lower half of the modes. The modes have Bose–Einstein statistics, and the structure is frozen at every temperature. Anharmonicity, the long free paths of sound waves, any electrons' heat and a film's interfaces are left out.", "known_error": "It usually reads low, and it failed its check on films. For about 55 bulk oxide glasses at room temperature, it gave a median 0.8 of the measured value, and 0.65 to 1.1 for eight in ten. About a quarter of those were measured as diffusivities, which we multiplied by our own heat capacities. For 19 oxide and nitride films the median was 0.8 too, but that range was 0.5 to 1.6, and it predicted the changes between one laboratory's films no better than assuming none. In–Zn and In–Ga–Zn oxides read 0.45 to 0.75, and no oxide of Hf or Zr could be checked. Other temperatures are nearly unchecked, and the cold values can be much lower still, as Si₃N₄'s was at 100 K.", "cautions": ["Some of these results are doubtful; see the notes after them."], "at_300_k_w_per_m_k": 0.698, "along_x_y_and_z_at_300_k_w_per_m_k": [0.718, 0.683, 0.694], "by_temperature_w_per_m_k": {"100 K": 0.349, "150 K": 0.476, "200 K": 0.571, "250 K": 0.644, "300 K": 0.698, "400 K": 0.772, "500 K": 0.816, "600 K": 0.843}, "notes_on_the_results": {"cautions": ["In this cell, some interpolated modes away from Γ are imaginary, and are left out."]}}, "dielectric_response": {"method": "Perturbation theory in r²SCAN+rVV10 by our DFT code, on a shifted 2×2×2 mesh, with the ions' part from the harmonic modes at Γ. One soft mode can dominate that part in a cell.", "known_error": "These weren't themselves checked against measurements. In 356 oxide cells both constants were a median 2% above those of a method in VASP, whose static constant erred by about 25% against measured oxides. That one was 1.6 to 1.8 times too high for five of nine films with much La or Zr, and only 0.4 to 0.6 of the four highest measured constants, those of Nb₂O₅, SrTa₂O₆, LaLuO₃ and a bismuth borate.", "electronic_dielectric_constant": 4.26, "static_dielectric_constant": 18.3, "mean_born_charges_e": {"Ba": 2.91, "O": -2.4, "Si": 4.11, "Ta": 6.06, "Ti": 4.88}}, "run_times": ["r²SCAN+rVV10 relaxation, perturbation theory with a field and Allen–Feldman sums in our DFT code (97 atoms): 664 s on 16 vCPUs (AMD EPYC)."]}